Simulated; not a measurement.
{"formula": "Pd3RhO6", "space_group": "Cmmm", "property": "band gap", "method": {"name": "HSE06, without phonons or spin–orbit coupling", "program": "dft", "known_error": "In our tests HSE06 left no gap in two magnets that are measured to have one of about 1 eV or more."}, "notes": ["The calculation keeps the crystal's symmetry, so it could miss a gap that needs orbitals or charges to order, or atoms to pair.", "Spin–orbit coupling, which is left out, can open a gap in a partly filled 4d or 5d shell.", "An atomic sphere holds only a third to three quarters of a 4d or 5d ion's spin.", "The remaining notes are on the crystal's structure and ground state.", "Without a U, r²SCAN can turn an insulating oxide or halide with moments into a metal.", "r²SCAN can give a metal moments that are too large, or that the real one lacks, and can choose the wrong order."], "caution": "The crystal's structure or ground state is in some doubt; see the notes after the results.", "structure": {"cell": {"a": 7.316, "b": 10.004, "c": 3.08}, "sites": [["Pd", "2a", 0, 0, 0], ["Pd", "4f", 0.25, 0.25, 0.5], ["Rh", "2b", 0.5, 0, 0], ["O", "4j", 0, 0.3651, 0.5], ["O", "8p", 0.2046, 0.1261, 0]], "relaxed_in": "r²SCAN", "starting_structure": "a calculated one from the Alexandria database"}, "values": {"band_gap_eV": 0.0, "sizes_of_the_largest_moments_within_atomic_spheres_μB": {"Rh": 0.63}}, "ground_state": {"method": "r²SCAN", "program": "dft", "energy_above_hull_meV_per_atom": 101, "band_gap_eV": 0.0, "magnetic_order": "antiferromagnetic"}, "notes_on_the_results": {"notes": ["The valence and conduction bands overlap, by at least 0.19 eV.", "The remaining notes are on the crystal's structure and ground state.", "The ground state leaves out spin–orbit coupling, which is strong on Rh, and can change or remove the moments, and with them the order and any gap."]}, "run_times": {"this_property": ["HSE06 single point with band energies (20 atoms, 105 k-points, bands at 16 k-points, spin-polarised): 2.9 min on 16 vCPUs (AMD EPYC).", "HSE06 single point with band energies (20 atoms, 105 k-points, bands at 16 k-points, spin-polarised): 80 s on 32 vCPUs (AMD EPYC).", "PBEsol+U single point, 2 runs (20 atoms, 3×3×3 k-mesh, spin-polarised): 11 to 13 s each on 4 vCPUs (AMD EPYC).", "PBEsol+U search for the lowest filling of the orbitals (20 atoms, 3×3×3 k-mesh, spin-polarised, light settings): 4.2 min on 4 vCPUs (AMD EPYC).", "Together these used 1.8 vCPU-hours."]}}